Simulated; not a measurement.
{"material": "amorphous Si₁₅Ge₅Te₄₅S₃₅", "nominal_atomic_percent": {"Ge": 5.0, "S": 35.0, "Si": 15.0, "Te": 45.0}, "how_its_cells_were_made": "A learned potential (a NEP) cooled 6 melts of about 100 atoms (starting temperature 1200 K) at 0.7 K/ps, under 0.3 GPa, and another, PET-MAD, annealed them. VASP, in r²SCAN+rVV10 without spin, then relaxed each glass's atoms and volume at 0 K. The melts were cooled under a load, which was chosen to bring six trial glasses near their measured densities. So fast a quench leaves more disorder than a real glass has, and the composition may really crystallise or unmix.", "caution": "Some of these results are doubtful; see the notes after them.", "cell": "Number 5 of 6. One cell's values scatter about the glass's.", "atoms_in_the_cell": {"Ge": 5, "S": 35, "Si": 15, "Te": 45}, "structure": {"method": "A learned potential's quench, last relaxed in r²SCAN+rVV10 by our DFT code.", "cubic_cell_side_angstrom": 14.764, "positions_angstrom": {"Ge": [[11.29, 11.25, 10.43], [10.29, 1.07, 14.33], [0.4, 6.53, 3.98], [1.57, 9.29, 2.16], [9.44, 9.67, 9.78]], "S": [[5.9, 10.48, 0.65], [4.81, 11.8, 9.87], [1.48, 6.5, 8.98], [8.87, 8.92, 2.05], [2.9, 6.58, 11.91], [11.26, 2.43, 1.09], [12.02, 12.48, 8.67], [13.29, 10.18, 10.65], [1.91, 4.9, 4.38], [2.64, 3.38, 10.47], [0.77, 3.56, 7.22], [14.68, 2.27, 1.24], [5.46, 4.18, 13.68], [14.59, 4.59, 11.49], [3.23, 10.66, 7.17], [4.63, 8.26, 9.23], [3.02, 10.97, 2.66], [2.99, 8.26, 0.78], [0.93, 1.38, 12.88], [4.56, 5.01, 1.94], [1.98, 9.7, 10.45], [13.39, 3.24, 4.29], [13.66, 6.44, 5.66], [5.62, 8.43, 3.14], [1.47, 8.47, 4.24], [14.41, 1.43, 9.92], [0.77, 12.58, 9.05], [3.37, 1.84, 0.65], [14.42, 10.15, 7.23], [1.97, 4.54, 14.27], [6.32, 7.31, 14.63], [13.96, 0.41, 6.75], [2.34, 0.5, 7.71], [1.36, 12.63, 5.41], [14.44, 9.78, 1.08]], "Si": [[13.79, 11.32, 8.92], [1.28, 11.53, 7.27], [6.87, 8.7, 1.43], [12.34, 5.09, 4.62], [0.78, 2.69, 11.21], [6.21, 5.3, 0.6], [0.5, 1.58, 7.97], [1.16, 14.63, 6.04], [3.85, 3.9, 0.27], [1.47, 2.5, 14.67], [3.65, 10.16, 9.2], [0.63, 3.34, 5.06], [2.78, 7.75, 10.14], [4.34, 9.56, 1.81], [1.7, 5.29, 10.71]], "Te": [[6.41, 13.21, 5.27], [0.37, 11.59, 14.4], [0.66, 13.48, 1.57], [8.15, 11.06, 7.96], [4.59, 3.83, 7.9], [8.68, 2.57, 12.88], [1.73, 1.28, 4.06], [8.6, 5.73, 3.61], [7.65, 14.56, 8.83], [10.83, 4.38, 12.36], [12.05, 4.27, 8.18], [9.42, 7.0, 12.68], [12.31, 0.25, 12.93], [11.49, 6.24, 2.51], [6.51, 0.27, 13.56], [5.53, 2.02, 3.73], [7.03, 5.61, 10.83], [10.41, 2.63, 9.61], [3.12, 13.49, 12.82], [8.19, 6.51, 8.48], [12.83, 13.98, 2.31], [12.91, 3.23, 14.31], [4.81, 11.36, 12.27], [9.37, 12.8, 4.69], [8.85, 14.12, 0.92], [5.41, 14.0, 2.88], [7.86, 9.35, 11.79], [11.5, 8.49, 13.86], [8.36, 4.23, 1.27], [4.69, 0.61, 11.47], [10.25, 4.59, 5.92], [7.53, 12.52, 12.56], [14.23, 6.22, 1.65], [12.1, 9.57, 3.46], [6.84, 1.33, 6.01], [8.41, 9.35, 5.8], [9.83, 0.75, 7.57], [10.68, 7.41, 9.11], [9.52, 0.44, 3.4], [9.94, 10.34, 0.33], [6.3, 4.33, 5.77], [6.54, 3.06, 9.71], [11.11, 8.84, 5.9], [10.75, 12.59, 12.68], [12.47, 12.21, 4.42]]}}, "density": {"method": "The volume that VASP's r²SCAN+rVV10 gave after the learned potential's quench.", "known_error": "It was about 4% under the measured density in 32 chalcogenide glasses and films.", "g_per_cm3": 3.95}, "thermal_conductivity": {"method": "Calculated by the harmonic theory of Allen and Feldman, in r²SCAN+rVV10 without spin, by our plane-wave PAW DFT code. That relaxed the cell's atoms again at its volume, to 0.003 eV/Å, and found its force constants by perturbation theory, at 300 eV and Γ. They were interpolated to 4×4×4 wavevectors. The long-ranged forces of the Born charges are left out in this cell, where the filled and empty levels at that k-point, which may be a defect's, lie within 0.5 eV, and the levels there are smeared by 0.05 eV. A mode's diffusivity sums its couplings to the others by the heat flux, and we gave that sum's delta function a Gaussian's standard deviation of 0.45 meV, which is four spacings of the lower half of the modes. The modes have Bose–Einstein statistics, and the structure is frozen at every temperature. Anharmonicity, the long free paths of sound waves, any electrons' heat and a film's interfaces are left out.", "known_error": "It usually reads low, and it failed its check on changes. For about 35 chalcogenide glasses and films at room temperature, it gave a median of about 0.75 of the measured value, and 0.6 to 1.15 for eight in ten. Most bulk selenides read about 0.7, as did Ge₂Sb₂Te₅, the best-measured film, while one laboratory's films and two Te-rich glasses mostly read high. It followed the changes among bulk Ge–Ga–Se glasses, but among like tellurides it did worse than assuming none. Other temperatures are unchecked, and many such glasses soften or crystallise below 600 K.", "at_300_k_w_per_m_k": 0.129, "along_x_y_and_z_at_300_k_w_per_m_k": [0.118, 0.163, 0.106], "by_temperature_w_per_m_k": {"100 K": 0.115, "150 K": 0.122, "200 K": 0.126, "250 K": 0.128, "300 K": 0.129, "400 K": 0.13, "500 K": 0.131, "600 K": 0.131}}, "notes_on_the_results": {"caution": ["Some or all of this glass's cells have partly unmixed, into domains about as wide as a cell. So the values can depend on the cell's size, and needn't be a uniform glass's. "]}, "run_times": ["r²SCAN+rVV10 relaxation, perturbation theory and Allen–Feldman sums in our DFT code (100 atoms): 770 s on 16 vCPUs (AMD EPYC)."]}